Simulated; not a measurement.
{"formula": "RuPd4Zn5", "space_group": "Pmmm", "property": "electric field gradients and quadrupole couplings", "method": {"name": "r²SCAN", "program": "our DFT code", "known_error": "In our tests on 74 crystals, none a known magnet or with a U, 83 quadrupole couplings lay typically 10% from the measured ones, but small ones can be far off, and in four salts with nearly degenerate d orbitals Fe's Mössbauer splittings were mostly 1.6 to 3 times too large."}, "notes": ["The gradients are for atoms at rest. Vzz is the tensor's principal value of largest size. A coupling is the size of eQVzz/h, for the isotope's tabulated quadrupole moment Q (Stone, IAEA, INDC(NDS)-0833, 2021). A site's number counts its element's sites in the structure's order.", "The gradients are those of the magnetic state, whose order, uneven filling of the orbitals or slight distortion can give a site a gradient or an asymmetry that the structure's symmetry forbids. Where it makes a site's atoms differ, the largest is given. An NQR line leaves out the hyperfine field of that order, which would split it.", "The remaining notes are on the crystal's structure and ground state.", "r²SCAN can give a metal moments that are too large, or that the real one lacks, and can choose the wrong order."], "caution": "Some of these results are doubtful; see the notes after them.", "structure": {"cell": {"a": 2.907, "b": 6.421, "c": 14.806}, "sites": [["Ru", "2m", 0, 0.2477, 0], ["Pd", "4u", 0, 0.2498, 0.4002], ["Pd", "4u", 0, 0.251, 0.2011], ["Zn", "1d", 0.5, 0, 0.5], ["Zn", "1h", 0.5, 0.5, 0.5], ["Zn", "2s", 0.5, 0, 0.0991], ["Zn", "2s", 0.5, 0, 0.299], ["Zn", "2t", 0.5, 0.5, 0.0975], ["Zn", "2t", 0.5, 0.5, 0.2995]], "relaxed_in": "r²SCAN", "starting_structure": "a calculated one from the Alexandria database"}, "values": {"sites": {"Ru": {"Vzz_1e21_V_per_m2": null}, "Pd1": {"Vzz_1e21_V_per_m2": 3.04, "asymmetry": 0.09, "isotope": "105Pd", "quadrupole_coupling_size_MHz": 48.5, "highest_NQR_line_MHz": 14.5}, "Pd2": {"Vzz_1e21_V_per_m2": 3.18, "asymmetry": 0.15, "isotope": "105Pd", "quadrupole_coupling_size_MHz": 50.8, "highest_NQR_line_MHz": 15.2}, "Zn1": {"Vzz_1e21_V_per_m2": -1.56, "asymmetry": 0.08, "Vzz_axis": "along b", "isotope": "67Zn", "quadrupole_coupling_size_MHz": 4.61, "highest_NQR_line_MHz": 1.38}, "Zn2": {"Vzz_1e21_V_per_m2": -1.55, "asymmetry": 0.05, "Vzz_axis": "along b", "isotope": "67Zn", "quadrupole_coupling_size_MHz": 4.58, "highest_NQR_line_MHz": 1.37}, "Zn3": {"Vzz_1e21_V_per_m2": -1.02, "asymmetry": 0.49, "Vzz_axis": "along b", "isotope": "67Zn", "quadrupole_coupling_size_MHz": 3.01, "highest_NQR_line_MHz": 0.867}, "Zn4": {"Vzz_1e21_V_per_m2": -1.37, "asymmetry": 0.09, "Vzz_axis": "along b", "isotope": "67Zn", "quadrupole_coupling_size_MHz": 4.03, "highest_NQR_line_MHz": 1.21}, "Zn5": {"Vzz_1e21_V_per_m2": -1.04, "asymmetry": 0.34, "Vzz_axis": "along b", "isotope": "67Zn", "quadrupole_coupling_size_MHz": 3.05, "highest_NQR_line_MHz": 0.896}, "Zn6": {"Vzz_1e21_V_per_m2": -1.33, "asymmetry": 0.11, "Vzz_axis": "along b", "isotope": "67Zn", "quadrupole_coupling_size_MHz": 3.93, "highest_NQR_line_MHz": 1.18}}}, "ground_state": {"method": "r²SCAN", "program": "our DFT code", "energy_above_hull_meV_per_atom": 41, "magnetic_order": "antiferromagnetic"}, "notes_on_the_results": {"notes": ["In 10²¹ V/m², Vzz comes out as +0.68 (asymmetry 0.43) at Ru. That isn't given as a value, since it changes much with the k-points.", "The gradient at Pd1 and Pd2 is what is left of large parts that cancel. In our repeats of gradients over 0.3 × 10²¹ V/m² that passed our other checks, our DFT code's and VASP's sizes differed by over a quarter at 3 of 36 sites of Pd and 12 of 55 of Pt.", "At Pd1 and Pd2, a coarser mesh of k-points may change the gradient by up to a quarter, or by 0.04 × 10²¹ V/m² where it is small.", "The remaining notes are on the crystal's structure and ground state.", "The crystal's relaxation began in space group P4/mmm with 10 atoms in the primitive cell, and didn't keep that symmetry.", "Against the structure on which the magnetic orders were first compared, the lowest one's relaxation strains the crystal by up to 5.5%.", "The ground state leaves out spin–orbit coupling, which is strong on Ru, and can change or remove the moments, and with them the order and any gap."]}, "run_times": {"this_property": ["Our DFT code, r²SCAN single point with electric field gradients, 2 runs (40 atoms, spin-polarised): 1.7 min (126 k-points) and 2.2 min (180 k-points) on 16 vCPUs (AMD EPYC)."]}}